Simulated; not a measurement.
{"formula": "Ga4Bi", "space_group": "Imma", "property": "Bader charges", "method": {"name": "r²SCAN, with Bader's analysis of the density", "program": "our DFT code", "known_error": "In our tests on over 100 crystals, our DFT code's and VASP's mean charges of an element differed by 0.01 e in the median, and by about 0.3 e at most, in perchlorates, where our DFT code's match a calculation with all the electrons."}, "notes": ["A Bader charge is not an oxidation state: in a salt it's usually smaller, and in an alloy it also counts how the atoms share the space.", "Our own script averages the atoms' charges, and gives any maximum of the density on a bond between two like atoms of a non-metal or metalloid to those atoms.", "Electrons between the atoms, as in an electride, count as an atom's unless the density has a maximum there.", "The values leave out spin–orbit coupling."], "values": {"mean_charges_e": {"Ga": 0.0, "Bi": 0.01}, "mean_basin_volumes_Å3": {"Ga": 18.9, "Bi": 30.1}}, "structure": {"cell": {"a": 3.768, "b": 7.859, "c": 14.29}, "sites": [["Ga", "4a", 0, 0, 0], ["Ga", "4e", 0, 0.25, 0.4268], ["Ga", "8h", 0, 0.0704, 0.1824], ["Bi", "4e", 0, 0.25, 0.628]], "relaxed_in": "r²SCAN", "starting_structure": "a calculated one from the Alexandria database"}, "ground_state": {"method": "r²SCAN", "program": "our DFT code", "energy_above_hull_meV_per_atom": 162, "magnetic_order": "none"}, "run_times": {"this_property": ["Our DFT code, r²SCAN single point with Bader charges (10 atoms, 540 k-points): 12 s on 16 vCPUs (AMD EPYC)."]}}